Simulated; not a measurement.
{"subject": "Diffusion of one Mo adatom on Cu(111) with Pb in a quarter of its top layer", "series": ["Adatoms on Cu(111) with Pb in a quarter of its top layer, in which the adatom changes", "Mo adatoms on Cu(111), with a solute in a quarter of its top layer, in which the solute changes"], "substrate": "The cell has Cu₆₀Pb₄ and one adatom, in 10.07 × 10.07 Å at 60°, and is 21.7 Å high. It was cut from the fcc crystal (a = 3.561 Å in r²SCAN+rVV10), with close-packed rows along x, and its lowest 32 atoms are held. The added element's arrangement is a chosen model, p(2×2), and wasn't compared with others, such as mixed, clustered or misfitted ones. The clean slab was relaxed in each semilocal method, also from one random shake, which found nothing lower by over 0.02 eV. No other reconstruction was tried, whatever the real face does.", "method": {"r²SCAN+rVV10": "Plane-wave PAW in our DFT code, with a cutoff of 450 eV (the middle of a smooth one), 3 × 3 k-points centred on Γ, Gaussian smearing of 0.15 eV extrapolated to zero, and a dipole correction. Spin is collinear, with a free moment. Each site and saddle is converged to 0.03 eV/Å on DFT's own forces, and each saddle's DFT curvature along its path is negative or nearly zero, unless a doubt says otherwise. Forces had an SCF tolerance of 1e-6 eV an atom, which is looser than the default. Each energy had the default, and the program's search for lower electronic states.", "PBEsol": "Converged in the same way at its own lattice constant (+0.1%), with a cutoff of 420 eV. Its points began at r²SCAN+rVV10's, and it had no search of its own for other sites or paths.", "RPBE": "Converged in the same way at its own lattice constant (+3.2%), with a cutoff of 420 eV. Its points began at r²SCAN+rVV10's, and it had no search of its own for other sites or paths.", "search": "The learned potential PET-MAD-S v1.6.0 and then PET-OMat-S v1.0.0, corrected to this case's 24 r²SCAN+rVV10 points, proposed the structures. From 10 unlike places it found 2 sites and traced 1 path between sites, and 5 exchanges with one surface atom, of which DFT followed the lowest if it came within about 0.6 eV of the hops. Every energy here is DFT's, but which sites a saddle joins, and the stability of each point in other directions, rest on that corrected potential. An exchange that DFT didn't follow can still end far below the adatom's lowest site.", "left_out": "The energies have no zero-point or thermal part, and no spin–orbit coupling. The cell is neutral, and the surface has no defects but those named."}, "known_errors": ["No measurement on a strained, capped, alloyed or partly covered metal was compared. Against 87 measured barriers on flat faces, mostly of metals, r²SCAN+rVV10's median error is 26% (0.08 eV), more often too high than too low, which misses our mark of 20%. Between cases that share an adatom or a substrate and differ by over 0.1 eV, it has the right order in 169 of 186 pairs, with a mean error of 47% of the mean difference. The measurements have errors too, and those of different laboratories sometimes differ severalfold. On the 67 that all three have, the median errors are 25% in r²SCAN+rVV10, 26% in PBEsol and 19% in RPBE.", "Against 26 measured adsorption energies of metal atoms, nearly all on metals, r²SCAN+rVV10's median error is 26% (0.53 eV; always guessing the measured median gives 15%), and it binds too strongly in 21. That misses our mark of 10%.", "A harder search from other starts, begun on another potential, was made for 24 random cases of this sort. It changed none of 31 barriers by over 0.03 eV, and 2 more had a value in only one of the searches. Rearranged structures are only met by chance, and it met one over 0.1 eV below the usual search's lowest in 1 of those cases. In one its lowest site was 1.6 eV (20%) higher.", "In 15 random cases on flat metals, two more layers with a finer k-mesh and more vacuum changed barriers by a mean of 0.01 eV (2% of their mean size) and at most 0.03 eV, and adsorption energies by a mean of 0.04 eV (1% or less of their mean size) and at most 0.14 eV. In 1 case the larger cell gave no barrier. In one more the two cells' lowest sites were unlike structures, 2.8 eV apart.", "In 11 random cases on flat metals, a wider cell changed barriers by a mean of 0.01 eV (3% of their mean size) and at most 0.07 eV, and adsorption energies by a mean of 0.04 eV (1% of their mean size) and at most 0.11 eV. In one more the two cells' lowest sites were unlike structures, 1.1 eV apart."], "meanings": "An adsorption energy is from the clean slab and the free atom, and is negative where the atom binds. A barrier for hopping is the highest saddle on the lowest route that was found from the adatom's lowest site to a copy of it, less that site's energy. A structure counts as rearranged, and not as a site, if an atom of the slab has left its place, or if the adatom lies over 2 Å below where it would touch the slab from above (by covalent radii).", "doubts": ["Some of these results are doubtful; see the notes after them."], "energies_eV": {"barrier for hopping, in the easiest direction": {"r²SCAN+rVV10": 0.493, "PBEsol": 0.707, "RPBE": 0.518}, "adsorption energy": {"r²SCAN+rVV10": -2.743, "PBEsol": -3.486, "RPBE": -2.347}}, "not_found": ["The adsorption energy in the rearranged structure isn't given in r²SCAN+rVV10, as a structure that it uses has a whole endless row of the surface slid along, which only so small a cell allows."], "agreement_between_methods": ["The barrier for hopping spans 0.214 eV among these 3 methods, or 37% of their mean size.", "The adsorption energy spans 1.139 eV among these 3 methods, or 40% of their mean size.", "They agree on the sign of each energy that more than one of them gives."], "second_code": "r²SCAN+rVV10 single points in VASP, on our DFT code's structures in that functional, at 600 eV and with its own PAW datasets, put the barrier for hopping in the easiest direction at 0.496 eV. That is +0.003 eV (+1%) from our DFT code's, and VASP's largest force on a free atom is 0.03 eV/Å.", "rates_per_second": {"about": "At 25, 100, 250 and 400 °C, for crossing one copy of that saddle from the site that its barrier counts from, by transition-state theory with no tunnelling or recrossing. Every method takes r²SCAN+rVV10's prefactors, which treat the adatom alone, on a held slab, as a quantum harmonic oscillator. The prefactors haven't been checked against measurements, and an error of 0.1 eV in a barrier changes a rate 49-fold at 25 °C and 5.6-fold at 400 °C.", "hopping, in the easiest direction": {"prefactor": "2.0e12, 2.0e12, 2.0e12, 2.0e12 (from vibrations of 2.8, 2.8 and 4.0 THz at the site, and 3.8 and 4.1 THz across the saddle)", "r²SCAN+rVV10": "9.3e3, 4.4e5, 3.6e7, 4.1e8", "PBEsol": "2.2e0, 5.6e2, 3.1e5, 1.0e7", "RPBE": "3.5e3, 2.0e5, 2.0e7, 2.6e8", "fastest_over_slowest": "4.1e3, 7.8e2, 1.2e2, 40"}}, "routes_in_r²SCAN+rVV10": {"barrier for hopping, in the easiest direction": "Routes of this height span the whole plane. On the corrected potential one of them has 2 moves, of 2.9 and 2.9 Å, and advances by (5.0, 0.0) Å."}, "sites_and_saddles_in_r²SCAN+rVV10": {"lowest site": {"place": "an fcc hollow (above no atom of the second layer)", "nearest_neighbours_A": "3 Cu at 2.58, 3 Pb at 3.04", "height_over_the_clean_slab's_outermost_atom_A": 1.04, "most_displaced_atom_of_the_slab": "Pb, by 0.19 Å", "adatom's_Bader_charge_e": 0.37, "adatom's_Hirshfeld_moment_muB": 3.38, "cell's_moment_muB": 3.42, "change_in_the_work_function_eV": -0.33, "atoms_around_the_adatom_A": "Mo 0.00 0.00 0.00; Cu 1.29 -0.75 -2.10; Cu 0.00 1.49 -2.10; Cu -1.29 -0.75 -2.10; Pb 2.53 1.46 -0.85; Pb -2.53 1.46 -0.85; Pb 0.00 -2.92 -0.85"}, "saddle of the hop": {"energy_over_the_lowest_site_eV": 0.493, "place": "the site atop an atom", "nearest_neighbours_A": "1 Cu at 2.44, 2 Pb at 2.86", "height_over_the_clean_slab's_outermost_atom_A": 1.21, "most_displaced_atom_of_the_slab": "Pb, by 0.27 Å", "adatom's_Bader_charge_e": 0.39, "adatom's_Hirshfeld_moment_muB": 3.79, "cell's_moment_muB": 3.79, "change_in_the_work_function_eV": -0.35, "adatom's_rough_share_of_the_motion_along_the_path": 0.95, "atoms_around_the_adatom_A": "Mo 0.00 0.00 0.00; Cu 0.00 -0.01 -2.44; Pb -2.68 0.00 -1.00; Pb 2.68 0.00 -1.00; Cu 1.26 2.11 -2.17; Cu 1.28 -2.11 -2.16; Cu -1.28 -2.11 -2.16; Cu -1.26 2.11 -2.17"}, "other site 1": {"energy_over_the_lowest_site_eV": 0.022, "place": "an hcp hollow (above an atom of the second layer)", "nearest_neighbours_A": "3 Cu at 2.59, 3 Pb at 3.04", "height_over_the_clean_slab's_outermost_atom_A": 1.06, "most_displaced_atom_of_the_slab": "Pb, by 0.19 Å", "adatom's_Bader_charge_e": 0.37, "adatom's_Hirshfeld_moment_muB": 3.46, "cell's_moment_muB": 3.58, "change_in_the_work_function_eV": -0.33, "atoms_around_the_adatom_A": "Mo 0.00 0.00 0.00; Cu -1.29 0.74 -2.13; Cu 1.29 0.74 -2.13; Cu 0.00 -1.49 -2.13; Pb 0.00 2.91 -0.87; Pb -2.52 -1.46 -0.87; Pb 2.52 -1.46 -0.87; Cu 0.00 0.00 -4.12"}, "rearranged structure": {"energy_over_the_lowest_site_eV": -0.597, "nearest_neighbours_A": "2 Cu at 2.55, 2 Cu at 2.57, 2 Cu at 2.58, 2 Cu at 2.65, 1 Cu at 2.67, 1 Pb at 3.06", "height_over_the_clean_slab's_outermost_atom_A": -0.8, "most_displaced_atom_of_the_slab": "Pb, by 1.52 Å, with its neighbours 2 Cu at 2.69, 1 Mo at 3.06, 1 Cu at 3.09 Å", "adatom's_Bader_charge_e": 0.46, "adatom's_Hirshfeld_moment_muB": 1.99, "cell's_moment_muB": 2.72, "change_in_the_work_function_eV": 0.04, "atoms_around_the_adatom_A": "Mo 0.00 0.00 0.00; Cu 1.29 -2.19 -0.18; Cu -1.25 2.21 -0.18; Cu 1.29 2.21 -0.18; Cu 2.56 0.01 -0.18; Cu -1.24 -2.25 -0.25; Cu -2.56 0.05 -0.25; Cu -1.23 0.74 -2.23; Cu 0.02 -1.44 -2.23; Cu 1.29 0.75 -2.22; Pb -1.93 -1.12 2.09; Cu -2.51 -1.45 -2.24; Cu 0.02 2.93 -2.22; Cu 2.55 -1.44 -2.22"}}, "clean_surface": {"work_function_eV": {"r²SCAN+rVV10": 4.14, "PBEsol": 4.09, "RPBE": 3.82}}, "free_atom": {"moment_muB": {"r²SCAN+rVV10": 6.0, "PBEsol": 6.0, "RPBE": 6.0}}, "notes_on_the_results": {"doubts": ["The search met a structure in which the atom has gone beneath the surface, or displaced or reacted with its atoms, and which is 0.60 eV lower in r²SCAN+rVV10. So any barriers are those of a metastable adatom, and the barrier to that structure, which wasn't calculated, may be lower.", "The methods give the adatom unlike spins at its lowest site, with 3.4 μB in r²SCAN+rVV10, 1.6 μB in PBEsol and 2.8 μB in RPBE."]}, "run_times": ["r²SCAN+rVV10 relaxation of a bulk metal in our DFT code (1 atoms): 8 s on 8 vCPUs (AMD EPYC).", "r²SCAN+rVV10 relaxation of a clean slab in our DFT code (64 atoms): 339 s on 16 vCPUs (AMD EPYC).", "search for sites and paths on the learned potential PET-MAD-S v1.6.0 (65 atoms): 311 s on 8 vCPUs (AMD EPYC).", "r²SCAN+rVV10 single points that steer the search in our DFT code, 8 runs (65 atoms): 90 to 322 s each on 16 vCPUs (AMD EPYC, AMD EPYC 9755, Intel Xeon, Intel Xeon 6975P-C).", "search for sites and paths on the learned potential PET-OMat-S v1.0.0, corrected to the DFT points so far, 3 runs (65 atoms): 187 to 343 s each on 8 vCPUs (AMD EPYC).", "r²SCAN+rVV10 points that settle a minimum, and its search for lower states, in our DFT code, 3 runs (65 atoms): 321 to 1,541 s each on 16 vCPUs (Intel Xeon).", "r²SCAN+rVV10 points that settle a saddle, and its search for lower states, in our DFT code (65 atoms): 602 s on 16 vCPUs (AMD EPYC 9755).", "r²SCAN+rVV10 single point of a clean slab, with the search for lower states, in our DFT code (64 atoms): 414 s on 16 vCPUs (AMD EPYC).", "r²SCAN+rVV10 states of a free atom in our DFT code (1 atoms): 25 s on 8 vCPUs (AMD EPYC).", "r²SCAN+rVV10 single points for the adatom's vibrations in our DFT code, 2 runs (65 atoms): 356 to 676 s each on 16 vCPUs (AMD EPYC, Intel Xeon).", "PBEsol relaxation of a bulk metal in our DFT code (1 atoms): 7 s on 8 vCPUs (AMD EPYC).", "PBEsol relaxation of a clean slab in our DFT code, 2 runs (64 atoms): 18 to 357 s each on 16 vCPUs (AMD EPYC, Intel Xeon).", "PBEsol single point of a clean slab, with the search for lower states, in our DFT code (64 atoms): 309 s on 16 vCPUs (Intel Xeon).", "PBEsol states of a free atom in our DFT code (1 atoms): 10 s on 8 vCPUs (AMD EPYC).", "PBEsol points that settle a minimum, and its search for lower states, in our DFT code, 2 runs (65 atoms): 266 to 478 s each on 16 vCPUs (AMD EPYC, Intel Xeon 6975P-C).", "PBEsol points that settle a saddle, and its search for lower states, in our DFT code (65 atoms): 366 s on 16 vCPUs (AMD EPYC).", "RPBE relaxation of a bulk metal in our DFT code (1 atoms): 6 s on 8 vCPUs (AMD EPYC).", "RPBE relaxation of a clean slab in our DFT code, 2 runs (64 atoms): 18 to 166 s each on 16 vCPUs (AMD EPYC).", "RPBE single point of a clean slab, with the search for lower states, in our DFT code (64 atoms): 341 s on 16 vCPUs (Intel Xeon).", "RPBE states of a free atom in our DFT code (1 atoms): 9 s on 8 vCPUs (AMD EPYC).", "RPBE points that settle a minimum, and its search for lower states, in our DFT code, 2 runs (65 atoms): 253 to 374 s each on 16 vCPUs (AMD EPYC, Intel Xeon 6975P-C).", "RPBE points that settle a saddle, and its search for lower states, in our DFT code (65 atoms): 676 s on 16 vCPUs (Intel Xeon)."]}